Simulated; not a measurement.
{"formula": "BaAgHgF6", "space_group": "P1", "property": "relaxed structure and formation energy", "method": {"name": "r²SCAN", "program": "dft", "known_error": "On oxides and halides in our tests, it missed measured formation enthalpies by 0.07 eV per atom and volumes by 1% on average. Its competing phases and elements may have used any of our builds. Put on one zero, their energies agreed within 0.13 meV per atom in nine of ten, but about one magnetic run in fifty ended in another state."}, "notes": ["The values with spin–orbit coupling rest on a further run, with no atom moved and the spins started along c. All the others leave it out.", "The hull is built from a list of measured and predicted phases of these elements, in the same method. Most of those were relaxed by a learned potential and then loosely by DFT, which in a few left the potential's cell as it was.", "In our tests the cohesive energies of 22 transition metals missed by 0.4 eV per atom on average, and a compound carries its elements' errors in proportion.", "A label such as F1 counts that element's sites, in the structure's order.", "Our list of phases has no other structure of this formula, so none was compared.", "r²SCAN can choose the wrong magnetic order, or give one to a crystal that really has none."], "caution": "Some of these results are doubtful; see the notes after them.", "structure": {"cell": {"a": 4.744, "b": 5.976, "c": 6.14, "alpha": 91.45, "beta": 111.4, "gamma": 96.02}, "sites": [["Ag", "1a", 0, 0, 0], ["Ba", "1a", 0.3286, 0.497, 0.6859], ["Hg", "1a", 0.6431, 0.9983, 0.3763], ["F", "1a", 0.389, 0.1992, 0.0051], ["F", "1a", 0.2819, 0.7332, 0.3312], ["F", "1a", 0.6387, 0.7958, 0.0334], ["F", "1a", 0.7818, 0.2789, 0.6558], ["F", "1a", 0.9233, 0.7837, 0.7001], ["F", "1a", 1.0677, 0.1747, 0.3271]], "relaxed_in": "r²SCAN", "before_relaxation": {"source": "a calculated one from the Alexandria database", "space_group": "P1", "cell": {"a": 5.705, "b": 5.721, "c": 5.972, "alpha": 91.84, "beta": 114.66, "gamma": 92.45}, "sites": [["Ag", "1a", 0, 0, 0], ["Ba", "1a", 0.3237, 0.4927, 0.678], ["Hg", "1a", 0.6541, 0.9973, 0.3555], ["F", "1a", 0.33, 0.2052, 0.0209], ["F", "1a", 0.3366, 0.7429, 0.3244], ["F", "1a", 0.6807, 0.7958, 0.0084], ["F", "1a", 0.7088, 0.2685, 0.6589], ["F", "1a", 0.9881, 0.7988, 0.6866], ["F", "1a", 0.9968, 0.1991, 0.3113]]}}, "values": {"formation_energy_eV_per_atom": -2.314, "energy_above_hull_meV_per_atom": 68, "cohesive_energy_eV_per_atom": 3.5, "band_gap_eV": 1.32, "gap_is_direct": false, "least_direct_gap_eV": 1.85, "density_g_per_cm3": 5.78, "volume_Å3_per_atom": 17.86, "magnetic_order": "ferromagnetic", "kind_of_order_is_decided_in_this_method": false, "net_moment_μB_per_formula_unit": 1.0, "formation_energy_with_spin_orbit_eV_per_atom": -2.309, "band_gap_with_spin_orbit_eV": 1.3, "dimensions_of_bonding": 3, "is_polar": true, "nearest_neighbours_Å": {"Ag–F": 2.07, "Hg–F": 2.14, "Ba–F": 2.58}, "neighbours": {"Ag": "6 F (4 at 2.07 to 2.14 and 2 at 2.66 to 2.69 Å)", "Ba": "8 F (7 at 2.58 to 2.73 and 1 at 3.11 Å)", "Hg": "6 F at 2.14 to 2.55 Å [1 more F at 2.94 Å]", "F1, F3 and F6": "1 Ag at 2.07 to 2.14 Å, 1 Hg at 2.30 to 2.55 Å and 1 Ba at 2.62 to 2.72 Å", "F2": "1 Hg at 2.14 Å, 1 Ba at 2.58 Å and 1 Ag at 2.66 Å", "F4": "1 Hg at 2.23 Å, 2 Ba at 2.69 and 2.72 Å and 1 Ag at 2.69 Å", "F5": "1 Ag at 2.12 Å, 1 Hg at 2.43 Å (Ag–F–Hg 103°) and 2 Ba at 2.73 and 3.11 Å"}, "shortest_distances_of_other_pairs_Å": {"Ag–Hg": 3.08}, "lowest_mixture_of_other_formulas": [{"formula": "AgHgF4", "space_group": "I4/mcm", "share_of_atoms": 0.444, "formation_energy_eV_per_atom": -1.477, "structure_is_from": "Alexandria"}, {"formula": "Ba2HgF6", "space_group": "P-3", "share_of_atoms": 0.333, "formation_energy_eV_per_atom": -3.334, "structure_is_from": "our own calculations"}, {"formula": "BaAgF4", "space_group": "I4/mcm", "share_of_atoms": 0.222, "formation_energy_eV_per_atom": -2.764, "structure_is_from": "OQMD"}], "energy_above_that_mixture_meV_per_atom": 68}, "notes_on_the_results": {"notes": ["DFT reaches this structure both by itself and after a learned potential has taken the relaxation's first steps. No distortion of lower symmetry was looked for, except any that an order of spins or orbitals brings, so the crystal may be unstable against one.", "The lowest orders that were compared lie within 1 meV per magnetic atom of each other, so in this method the crystal would order only below about 10 K, if at all, unless other pairs of spins couple more strongly.", "The crystal's relaxation moved far from the starting structure.", "Through its 6 F, Ag shares edges with 2 Ba and 3 Hg, and corners with 4 Ba. Through its 8 F, Ba shares edges with 2 Ag, 2 Ba and 2 Hg, and corners with 4 Ag and 4 Hg. Through its 6 F, Hg shares edges with 3 Ag and 2 Ba, and corners with 4 Ba.", "The formation energy is relative to fcc Ag, bcc Ba, solid Hg and F₂ molecules.", "The magnetic order is undecided, since the lowest states are too close to rank with confidence.", "The band gap runs from the top of the valence bands at the zone-boundary point k = (0.5, 0, −0.5) in the majority spin to the bottom of the conduction bands at a point near k = (0.37, 0.43, −0.21) in the other. The least direct gap within one spin lies at a point near k = (−0.01, 0.25, 0.29). Here k is in the reciprocal axes of the conventional cell.", "Without a U, the gap in r²SCAN of a compound with moments on an open d shell can be several times too narrow."]}, "run_times": {"relaxation_and_ground_state": ["The learned potential PET-MAD, first guess at the structure, which DFT may not use (9 atoms): 17 s on 4 vCPUs (Intel Xeon).", "r²SCAN single point, 8 runs (9 atoms): from 20 s (75 k-points, light settings) to 40 s (60 k-points, spin-polarised) on 4 vCPUs (Intel Xeon), summing to 4.5 min.", "r²SCAN single point, 17 runs (spin-polarised): from 11 s (18 atoms, 36 k-points, light settings) to 57 s (18 atoms, 140 k-points) on 16 vCPUs (Intel Xeon), summing to 6.4 min.", "r²SCAN relaxation, 3 runs (9 atoms, spin-polarised): from 9 s (48 k-points, 2 steps) to 32 s (48 k-points, 11 steps) on 16 vCPUs (Intel Xeon), summing to 66 s.", "r²SCAN single point with band energies, 2 runs (9 atoms, 280 k-points, spin-polarised): 37 s (bands at 83 k-points) and 69 s (bands at 227 k-points) on 16 vCPUs (Intel Xeon).", "r²SCAN single point with band energies (9 atoms, 48 k-points, bands at 22 k-points, spin-polarised): 39 s on 4 vCPUs (Intel Xeon).", "r²SCAN+SOC single point with band energies (9 atoms, 48 k-points, bands at 22 k-points): 26 s on 16 vCPUs (Intel Xeon).", "Together these used 3.0 vCPU-hours."]}}